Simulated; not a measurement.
{"formula": "SmCrO3", "space_group": "Pnma", "property": "sound speeds, the Debye temperature, and rough estimates of the thermal conductivity", "method": {"name": "Christoffel's equation for sound, starting from the crystal as relaxed in revPBE+D3", "program": "dft", "run_in": "revPBE+D3", "by_quantity": ["Debye temperature, longitudinal speed of sound, transverse speed of sound: revPBE+D3, from the elastic constants"], "in_general": "The elastic constants, from strained cells in the ground state's own method, give the speeds and the Debye temperature. Cahill's model gives the conductivity of a glass, and Slack's formula a rough one for the crystal, with no scattering calculated and the anharmonicity guessed from Poisson's ratio. In our test on 51 measured crystals, with r²SCAN's elastic constants, Slack's was typically off by a factor of 2.6, either way. The ground state's own program gives the stresses. Our own scripts fit the elastic constants to them, and apply the published formulas.", "caveats": ["Our PAW files hold the 4f electrons of Sm in the core, as those of a trivalent ion, so its 4f moments and levels are left out unless a method treats that shell by name."]}, "structure": {"cell": {"a": 5.542, "b": 7.639, "c": 5.335}, "sites": [["Sm", "4c", 0.059, 0.25, 0.4856], ["Cr", "4a", 0, 0, 0], ["O", "4c", 0.4766, 0.25, 0.5904], ["O", "8d", 0.2041, 0.5471, 0.7009]], "relaxed_in": "revPBE+D3", "starting_structure": "a calculated one from the Materials Project"}, "values": {"longitudinal_sound_speed_of_a_polycrystal_in_km/s": 6.46, "shear_sound_speed_of_a_polycrystal_in_km/s": 3.51, "Debye_mean_of_the_sound_speeds_in_km/s": 3.91, "highest_sound_speed_in_any_direction_in_km/s": 6.8, "lowest_sound_speed_in_any_direction_in_km/s": 2.81, "acoustic_impedance_of_a_polycrystal_in_MRayl": 47.5, "Debye_temperature_from_the_elastic_constants_in_K": 518, "least_lattice_thermal_conductivity_at_300_K_by_Cahill's_model_in_W/(m_K)": 1.23, "lattice_thermal_conductivity_at_300_K_by_Slack's_formula_in_W/(m_K)": 7.6}, "notes_on_the_results": {"notes": ["Sound, from the elastic constants by the DFT code's revPBE+D3: in a polycrystal 6.46 km/s lengthwise and 3.51 in shear, from a bulk modulus of 186 GPa, a shear modulus of 91.0 GPa and a density of 7.36 g/cm³. Its acoustic impedance is 47.5 MRayl.", "The three waves' speeds in km/s are 5.99, 3.88 and 3.78 along a; 6.80, 3.78 and 3.40 along b; 6.26, 3.88 and 3.40 along c. Over all directions they range from 2.81 to 6.80.", "Debye temperature: 518 K, from a mean speed of 3.91 km/s, which is over the single crystal's directions and weights the slowest waves most.", "Cahill's model gives 1.23 W/(m K) at 300 K for the conductivity that its lattice would have as a glass, which is roughly the least that it could have.", "Slack's formula gives 7.6 W/(m K) at 300 K, for 20 atoms in the primitive cell and a Grüneisen parameter of 1.71, which is only guessed from Poisson's ratio, 0.29. No scattering of phonons was calculated."]}, "run_times": {"this_calculation": ["revPBE+D3 relaxation in a fixed cell for the elastic constants, 7 runs (20 atoms, 90 k-points, spin-polarised): from 11 s (1 step) to 71 s (5 steps) on 16 vCPUs, summing to 5.3 min."]}}